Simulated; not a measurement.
{"subject": "InSb with Cd on 1.56% of the In sites (2.3×10²⁰ cm⁻³)", "series": ["Dopants on 1.56% of the In sites of InSb (2.3×10²⁰ cm⁻³)", "Cd on In in InSb"], "host": {"name": "InSb", "space_group": "F-43m", "conventional_vectors_ang": {"a": [6.521, 0.0, 0.0], "b": [0.0, 6.521, 0.0], "c": [0.0, 0.0, 6.521]}, "about": "Its lattice was relaxed beforehand in our DFT code, with r²SCAN+rVV10.", "conduction_edge_at": "Γ", "valence_edge_at": "Γ"}, "cell": {"about": "One neutral dopant in a periodic cell with the undoped lattice, so the dopants form an ordered array, all of them substitutional, with no pairs, clusters or compensating defects. It doesn't show whether so much can be dissolved, or how much of it would be active in a real sample. In particular, one neutral dopant can't form a negative DX centre by taking another's electron.", "formula": "In63Sb64Cd", "nearest_dopants_apart_ang": 18.4, "vectors_ang": [[0.0, 13.041, 13.041], [13.041, 0.0, 13.041], [13.041, 13.041, 0.0]]}, "structure": {"method": "r²SCAN in VASP 6.6.1 (our patched build), on a k-mesh of 3×3×3, through Γ, with our own optimiser. PBEsol first relaxed 6 starts with no symmetry in a cell of 64 atoms: the dopant on its site, with its neighbours moved out or in, with a bond broken in either of two ways, and shaken. r²SCAN then relaxed the lowest few there, each with the symmetry that it nearly had, and the best once more with no symmetry and a bond stretched. The lowest, and up to three others that might be lower at this concentration, were then relaxed in this cell. A form with less symmetry is taken only if it's lower by about 0.03 eV. In r²SCAN, a dopant whose valence differs from the replaced atom's began with a moment, and unless one is given lost it, or was lower without it. A hybrid's own relaxation, which wasn't run, might trap a carrier that this leaves free.", "site": "In site, beside 4 Sb", "point_group": "-43m", "keeps_the_site's_symmetry": true, "dopant's_move_ang": 0.0, "bonds_ang": ["Sb 2.788", "Sb 2.788", "Sb 2.788", "Sb 2.788"], "the_replaced_atom's_bonds_ang": ["Sb 2.824", "Sb 2.824", "Sb 2.824", "Sb 2.824"], "atoms_near_the_dopant_ang": ["Cd 0.000 0.000 0.000", "Sb 1.610 -1.610 -1.610", "Sb -1.610 -1.610 1.610", "Sb 1.610 1.610 1.610", "Sb -1.610 1.610 -1.610"]}, "lattice_strain": {"method": "r²SCAN in VASP 6.6.1 (our patched build): the doped cell's stress, less the undoped cell's and corrected for the plane waves' cutoff and the forces left on its atoms, over the host's stiffness. This is the strain that would free the cell, to first order, averaged over the dopant's orientations. It includes the free carriers' own effect. The bands below are at the undoped lattice, and the gap's further change is the undoped host's under this strain, in r²SCAN.", "known_error": "Against measured lattices, for 17 dopants in Si, Ge, diamond, GaAs, GaSb and two oxides, the median error in the strain over the dopants' density was 0.25 Å³, or 9%, with every sign right, which passed our check. In those oxides, Nb's in SrTiO₃ was 1% too large, and Sn's in In₂O₃ 37% too small. It has no layered host.", "mean_linear_strain_percent": -0.031, "linear_strain_over_the_dopants'_density_ang3": -1.37, "gap's_further_change_eV": 0.006}, "bands": {"method": "Each method is a self-consistent run in VASP 6.6.1 (our patched build) on the structure above, with a Gaussian smearing of 0.08 eV and no spin–orbit coupling. Our own script unfolds its orbitals by projecting them on the host's Bloch states. A doped cell's band edge is where most of the weight of the host's edge state has gone, so the dopant's own states may lie in the gap beyond it. Where the dopant splits degenerate states, an edge or valley is the mean of those that fold onto one k-point of the cell. Changes are from the same cell with no dopant, and an edge's own shift is against the mean potential at the cores of the host's atoms beyond the dopant's neighbours. A share on an atom is that of the weight within all the atoms' spheres. Carriers count as free where over half of their orbital (or 35%, if that gives a whole number of them) lies on the host's few states nearest the edge, or nearly all on its nearest dozen, and the edge itself holds some. Two filled orbitals that share one such state evenly count as one. The plane waves reach 330 eV, with the PAW files Cd_GW, In_d_GW and Sb_GW. The undoped host's Fermi surface for that many carriers comes from fine k-meshes of its primitive cell, in the same method, at 0 K, and gives the rigid bands' values. The unfolded band's shift and slope at 4 pairs of k-points then give the values with the dopant, and those with the same carriers in a uniform background in its place. Those points lie away from the array's Bragg planes, on HSE06's surface for the nearest of 0.5, 1, 2 or 3 carriers in the cell. An ordered array also slows an orbital just by mixing in the host's states that it folds nearby, as a random alloy wouldn't. So the slope is divided by that which the same mixture of up to 14 of the nearest would have in the rigid bands. The Fermi level and the edges keep the array's repulsion between those states, except among nearly level ones, whose mean is taken. The optical mass is ne²/ε₀ωp², with ωp unscreened, so a measured plasma edge lies lower by about √ε∞. It has no enhancement by phonons. None of these functionals has the carriers' dynamical screening, which narrows a real doped crystal's gap, and only the hybrid has part of their exchange. The absorption edge is the lowest vertical transition that the carriers don't block, whether or not it's allowed, with no excitons or band tails. The band that holds no carriers is taken to shift as its edge does. The array folds host states near the valence edge onto each other, and the dopant's self-consistent potential mixes them. The scattering potential is the root-mean-square matrix element between those that first become nearly level, about 0.18 eV from the edge and 0.42 Å⁻¹ apart, times the cell's volume. Where a second band is nearly level at the same wavevector, the mean includes the element with it too, which may be zero by symmetry. In the Born approximation the rate of scattering between them goes as its square. It isn't a mobility, and says nothing of scattering between other states. It's left out where the dopant mixes them strongly with further levels.", "known_error": "The masses missed our check against measured plasma energies: for 10 pairs of host and dopant, HSE06's median error was 32%, and the meta-GGAs' 19 to 34%. In HSE06, Mo in In₂O₃ got no mass, and counts as a miss. P in Ge was within 1%, Sn in In₂O₃ about 10% too light, C in GaAs 45% too heavy, and Nb in SrTiO₃ 65% too light. Two labs' masses for Al in ZnO themselves differ by a factor of 1.8. The rise of the absorption edge, or of the Fermi level over the valence edge, missed our check: for 10 donors in oxides and GaN, HSE06's was always above the measured one, by a median of 0.24 eV, or 82%, and the meta-GGAs' by 0.23 to 0.29 eV. It had the right order in 39 of the 41 pairs of one lab's samples that differ by over 0.05 eV. The gap's narrowing by carriers missed our check: for Si in β-Ga₂O₃ and Zn in GaAs, HSE06 gave only about 12% of that inferred from measurements, and the meta-GGAs about 5%. In our tests on F in ZnO and Al in Si, a cutoff of 620 eV with finer grids moved the meta-GGAs' change of gap, Fermi level and mass by at most 1%. For Al in 54 atoms of Si, a finer k-mesh moved HSE06's by 3%, 1% and under 1%. The array's shape matters. For 147 dopants in two shapes of cell, scaled to one concentration, r²SCAN's change of gap differed by a median of 0.012 eV (28% of it), and for one in ten by over 0.04 eV, or more than its own size. Between two shapes of cell, for 120 donors and acceptors in r²SCAN, the dopant's effect on the Fermi level differed by a median of 0.006 eV (2% of its depth), and for one in ten by over 0.04 eV (9%). Its effect on the mass differed by under 4% of the mass for nine in ten. ", "r²SCAN, a meta-GGA": {"k_mesh": "3×3×3, through Γ", "spin": "It was run without spin.", "outcome": "Each dopant gives 1 free hole to the host's valence band, or 2.3×10²⁰ cm⁻³.", "gap_change_eV": -0.004, "conduction_edge": {"shift_eV": 0.032, "weight_kept_percent": 99, "on_the_dopant_percent": 0.4}, "valence_edge": {"shift_eV": 0.036, "weight_kept_percent": 98, "on_the_dopant_percent": 0.8}, "free_holes": {"with_the_dopant": {"fermi_level_below_the_valence_edge_eV": 0.126, "fermi_level_below_the_conduction_edge_eV": 0.228, "absorption_edge's_rise_eV": 0.242, "optical_mass_in_electron_masses": 0.359, "unscreened_plasma_energy_eV": 0.93}, "undoped_in_a_uniform_background": {"gap_change_eV": 0.002, "fermi_level_below_the_valence_edge_eV": 0.127, "absorption_edge's_rise_eV": 0.249, "optical_mass_in_electron_masses": 0.355, "unscreened_plasma_energy_eV": 0.936}, "undoped_with_rigid_bands": {"fermi_level_below_the_valence_edge_eV": 0.128, "absorption_edge's_rise_eV": 0.248, "optical_mass_in_electron_masses": 0.354, "unscreened_plasma_energy_eV": 0.937, "states_at_the_fermi_level_per_eV_cm3": 2.7e+21}, "rigid_bands'_change_with_spin_orbit_coupling": {"fermi_level's_depth_eV": 0.124, "optical_mass_percent": 22}}, "band_at_the_fermi_surface": {"slope_over_the_undoped_band's": 0.99, "at_each_pair_of_k_points": [0.99, 0.99, 0.98, 0.99], "with_only_the_seven_nearest_put_down_to_the_array": 0.98, "with_the_array's_own_slowing": 0.97, "weight_kept_percent": 97, "on_the_dopant_percent": 0.9, "mostly_in_its_shell": "p", "on_the_replaced_atom_when_undoped_percent": 0.3}, "scattering_potential_for_holes_eV_ang3": 57.0}, "TASK, a meta-GGA made for band gaps": {"k_mesh": "3×3×3, through Γ", "spin": "It was run without spin.", "outcome": "Each dopant gives 1 free hole to the host's valence band, or 2.3×10²⁰ cm⁻³.", "gap_change_eV": -0.004, "conduction_edge": {"shift_eV": 0.036, "weight_kept_percent": 99, "on_the_dopant_percent": 0.5}, "valence_edge": {"shift_eV": 0.04, "weight_kept_percent": 98, "on_the_dopant_percent": 0.8}, "free_holes": {"with_the_dopant": {"fermi_level_below_the_valence_edge_eV": 0.132, "absorption_edge's_rise_eV": 0.246, "optical_mass_in_electron_masses": 0.349, "unscreened_plasma_energy_eV": 0.944}, "undoped_in_a_uniform_background": {"gap_change_eV": 0.002, "fermi_level_below_the_valence_edge_eV": 0.134, "absorption_edge's_rise_eV": 0.254, "optical_mass_in_electron_masses": 0.344, "unscreened_plasma_energy_eV": 0.951}, "undoped_with_rigid_bands": {"fermi_level_below_the_valence_edge_eV": 0.134, "absorption_edge's_rise_eV": 0.252, "optical_mass_in_electron_masses": 0.343, "unscreened_plasma_energy_eV": 0.952, "states_at_the_fermi_level_per_eV_cm3": 2.6e+21}}, "band_at_the_fermi_surface": {"slope_over_the_undoped_band's": 0.98, "at_each_pair_of_k_points": [0.98, 0.98, 0.98, 0.98], "with_only_the_seven_nearest_put_down_to_the_array": 0.98, "with_the_array's_own_slowing": 0.96, "weight_kept_percent": 96, "on_the_dopant_percent": 0.9, "mostly_in_its_shell": "p", "on_the_replaced_atom_when_undoped_percent": 0.3}, "scattering_potential_for_holes_eV_ang3": 57.0}, "LAK, a meta-GGA made for gaps and bonding": {"k_mesh": "3×3×3, through Γ", "spin": "It was run without spin.", "outcome": "Each dopant gives 1 free hole to the host's valence band, or 2.3×10²⁰ cm⁻³.", "gap_change_eV": -0.01, "conduction_edge": {"shift_eV": 0.03, "weight_kept_percent": 99, "on_the_dopant_percent": 0.4}, "valence_edge": {"shift_eV": 0.04, "weight_kept_percent": 98, "on_the_dopant_percent": 0.9}, "free_holes": {"with_the_dopant": {"fermi_level_below_the_valence_edge_eV": 0.124, "absorption_edge's_rise_eV": 0.227, "optical_mass_in_electron_masses": 0.367, "unscreened_plasma_energy_eV": 0.921}, "undoped_in_a_uniform_background": {"gap_change_eV": -0.001, "fermi_level_below_the_valence_edge_eV": 0.126, "absorption_edge's_rise_eV": 0.238, "optical_mass_in_electron_masses": 0.361, "unscreened_plasma_energy_eV": 0.928}, "undoped_with_rigid_bands": {"fermi_level_below_the_valence_edge_eV": 0.126, "absorption_edge's_rise_eV": 0.239, "optical_mass_in_electron_masses": 0.361, "unscreened_plasma_energy_eV": 0.928, "states_at_the_fermi_level_per_eV_cm3": 2.8e+21}}, "band_at_the_fermi_surface": {"slope_over_the_undoped_band's": 0.98, "at_each_pair_of_k_points": [0.98, 0.98, 0.98, 0.99], "with_only_the_seven_nearest_put_down_to_the_array": 0.98, "with_the_array's_own_slowing": 0.96, "weight_kept_percent": 96, "on_the_dopant_percent": 1.0, "mostly_in_its_shell": "p", "on_the_replaced_atom_when_undoped_percent": 0.3}, "scattering_potential_for_holes_eV_ang3": 58.0}, "no_result": {"HSE06": "It wasn't run in this cell."}}, "run_times": ["PBEsol relaxation of a doped cell in VASP, 6 runs (64 atoms): 268 to 726 s each on 8 vCPUs (AMD EPYC, Intel Xeon).", "r²SCAN relaxation of a doped cell in VASP, 3 runs (64 to 128 atoms): 449 to 4,370 s each on 32 vCPUs (AMD EPYC).", "r²SCAN bands of the doped cell in VASP (128 atoms): 5,539 s on 32 vCPUs (AMD EPYC).", "r²SCAN bands of the undoped cell in VASP (128 atoms): 4,137 s on 32 vCPUs (Intel Xeon).", "r²SCAN bands of the undoped cell with carriers in a uniform background in VASP (128 atoms): 5,134 s on 32 vCPUs (AMD EPYC).", "TASK bands of the doped cell in VASP (128 atoms): 5,566 s on 32 vCPUs (AMD EPYC).", "TASK bands of the undoped cell in VASP (128 atoms): 6,245 s on 32 vCPUs (AMD EPYC).", "TASK bands of the undoped cell with carriers in a uniform background in VASP (128 atoms): 5,034 s on 32 vCPUs (Intel Xeon).", "LAK bands of the doped cell in VASP (128 atoms): 4,722 s on 32 vCPUs (AMD EPYC).", "LAK bands of the undoped cell in VASP (128 atoms): 3,993 s on 32 vCPUs (AMD EPYC).", "LAK bands of the undoped cell with carriers in a uniform background in VASP (128 atoms): 6,050 s on 32 vCPUs (AMD EPYC).", "r²SCAN stress of the doped cell in VASP (128 atoms): 3,785 s on 32 vCPUs (Intel Xeon).", "r²SCAN stress of the undoped cell in VASP (128 atoms): 5,596 s on 32 vCPUs (AMD EPYC)."]}